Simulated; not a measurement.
{"formula": "MnF2", "space_group": "P4_2/mnm", "property": "the optical frequencies, with the atoms that move in each", "method": {"name": "lattice dynamics at Γ, starting from the crystal as relaxed in PBE+D3", "program": "our DFT code", "run_in": "PBE+D3", "as_run": ["Our DFT code calculated the vibrations at Γ by perturbation theory in PBE+D3, for the relaxed crystal, in its magnetic order."], "in_general": "The harmonic frequencies at the zone centre of the primitive cell are calculated in the ground state's own method and magnetic order, for a metal or an insulator. They leave out the longitudinal shift, anharmonicity and the rest of the zone, so they can't show that a crystal is stable. Against 15 or more crystals' measurements, r²SCAN's and HSE06's highest frequency was typically 2 or 3% off, more if soft. Our DFT code gives the force constants, or VASP the forces on displaced atoms, from which our own scripts take them. The scripts impose the crystal's symmetry and the acoustic sum rule, and find the modes."}, "notes": ["Our DFT code calculated the vibrations at Γ by perturbation theory in PBE+D3, for the relaxed crystal, in its magnetic order."], "caution": "Some of these results are doubtful; see the notes after them.", "structure": {"cell": {"a": 4.89, "c": 3.312}, "sites": [["Mn", "2a", 0, 0, 0], ["F", "4f", 0.303, 0.303, 0]], "relaxed_in": "PBE+D3", "starting_structure": "a measured one from the Crystallography Open Database"}, "values": {"lowest_optical_vibration_at_Γ_in_cm⁻¹": 51, "highest_vibration_at_Γ_without_the_longitudinal_shift_in_cm⁻¹": 452}, "notes_on_the_results": {"notes": ["Optical vibrations at Γ in cm⁻¹, each with the element that has the largest share of its kinetic energy: 51 (100% F), 110 (80% Mn), 147 (×2, 74% F), 211 (×2, 100% F), 215 (100% F), 247 (×2, 98% Mn), 249 (59% F), 296 (80% F), 303 (100% F), 342 (×2, 83% F), 452 (100% F). In a polar crystal these are the transverse frequencies.", "Each element's frequency in cm⁻¹, if one of its atoms moved in every primitive cell, all in step, with the other atoms held, as a root mean square over sites and directions: Mn 193 and F 254. That leaves out the forces between an atom and its own copies, the nearest 3.3 Å away, so an atom that moved alone could be far faster. The root mean square of all the frequencies at Γ, with the three acoustic ones as zero, is 235 cm⁻¹."], "on_the_method": {"caveats": ["D3's coefficients change steeply with this crystal's size, which may have given it a false cell, energy, modulus or magnetic order."]}}, "run_times": {"this_calculation": ["Our DFT code, PBE+D3 DFPT Γ-point phonons with their ground state (6 atoms, 180 k-points, spin-polarised): 1.7 min on 16 vCPUs (Intel Xeon)."]}}